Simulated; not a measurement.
{"formula": "NaBiP4O12", "space_group": "P2_1/c", "property": "electric field gradients and quadrupole couplings", "method": {"name": "r²SCAN", "program": "dft", "known_error": "In our tests on 74 crystals, 83 quadrupole couplings of various elements lay typically 10% from the measured ones, and within 25% four times in five, though small ones can be far off."}, "notes": ["The gradients are for atoms at rest. Vzz is the tensor's principal value of largest size. A coupling is the size of eQVzz/h, for the isotope's tabulated quadrupole moment Q (Stone, IAEA, INDC(NDS)-0833, 2021, and for Bi arXiv:2503.19488). A site's number counts its element's sites in the structure's order. The gradients are calculated with harder PAW data than usual, which can change the gradients at elements other than Bi by about a tenth.", "Spin–orbit coupling is left out, which can move the gradients at and beside Bi. In our tests it moved some heavy elements' by next to nothing, and Bi's in Bi₂Se₃ by over half.", "The remaining notes are on the crystal's structure and ground state.", "With spin–orbit coupling a gap in r²SCAN is usually too narrow, so it needn't be nearer the real one than the gap without."], "caution": "The crystal's structure or ground state is in some doubt; see the notes after the results.", "structure": {"cell": {"a": 7.198, "b": 13.114, "c": 12.194, "beta": 125.76}, "sites": [["Na", "4e", 0.0656, 0.2209, 0.0637], ["Bi", "4e", 0.4634, 0.2171, 0.976], ["P", "4e", 0.0073, 0.6014, 0.2595], ["P", "4e", 0.1156, 0.6142, 0.7363], ["P", "4e", 0.3418, 0.6299, 0.1961], ["P", "4e", 0.4253, 0.0883, 0.6978], ["O", "4e", 0.0741, 0.5127, 0.7895], ["O", "4e", 0.0905, 0.1452, 0.8989], ["O", "4e", 0.0978, 0.6267, 0.171], ["O", "4e", 0.192, 0.6066, 0.4081], ["O", "4e", 0.2001, 0.1655, 0.2898], ["O", "4e", 0.2122, 0.689, 0.8486], ["O", "4e", 0.302, 0.5797, 0.7122], ["O", "4e", 0.3186, 0.7134, 0.1055], ["O", "4e", 0.336, 0.1601, 0.5825], ["O", "4e", 0.3483, 0.524, 0.1334], ["O", "4e", 0.3577, 0.1057, 0.791], ["O", "4e", 0.4712, 0.1337, 0.1565]], "relaxed_in": "r²SCAN", "starting_structure": "a calculated one from the Materials Project"}, "values": {"sites": {"Na": {"Vzz_1e21_V_per_m2": 0.7, "asymmetry": 0.51, "isotope": "23Na", "quadrupole_coupling_size_MHz": 1.77, "highest_NQR_line_MHz": 0.922}, "Bi": {"Vzz_1e21_V_per_m2": -10.5, "asymmetry": 0.64, "Vzz_axis": "at 40° to its shortest bond (to O)", "isotope": "209Bi", "quadrupole_coupling_size_MHz": 107, "highest_NQR_line_MHz": 17.2}, "P1": {"Vzz_1e21_V_per_m2": -6.8, "asymmetry": 0.57}, "P2": {"Vzz_1e21_V_per_m2": -7.16, "asymmetry": 0.72}, "P3": {"Vzz_1e21_V_per_m2": -7.58, "asymmetry": 0.63}, "P4": {"Vzz_1e21_V_per_m2": -7.31, "asymmetry": 0.61}, "O1": {"Vzz_1e21_V_per_m2": 13.9, "asymmetry": 0.36, "isotope": "17O", "quadrupole_coupling_size_MHz": 8.6, "highest_NQR_line_MHz": 2.52}, "O2": {"Vzz_1e21_V_per_m2": 8.66, "asymmetry": 0.27, "isotope": "17O", "quadrupole_coupling_size_MHz": 5.36, "highest_NQR_line_MHz": 1.59}, "O3": {"Vzz_1e21_V_per_m2": 13.7, "asymmetry": 0.31, "isotope": "17O", "quadrupole_coupling_size_MHz": 8.48, "highest_NQR_line_MHz": 2.5}, "O4": {"Vzz_1e21_V_per_m2": 8.64, "asymmetry": 0.38, "isotope": "17O", "quadrupole_coupling_size_MHz": 5.35, "highest_NQR_line_MHz": 1.56}, "O5": {"Vzz_1e21_V_per_m2": 9.01, "asymmetry": 0.3, "isotope": "17O", "quadrupole_coupling_size_MHz": 5.57, "highest_NQR_line_MHz": 1.64}, "O6": {"Vzz_1e21_V_per_m2": 9.01, "asymmetry": 0.23, "isotope": "17O", "quadrupole_coupling_size_MHz": 5.58, "highest_NQR_line_MHz": 1.66}, "O7": {"Vzz_1e21_V_per_m2": 13.4, "asymmetry": 0.36, "isotope": "17O", "quadrupole_coupling_size_MHz": 8.3, "highest_NQR_line_MHz": 2.43}, "O8": {"Vzz_1e21_V_per_m2": 8.87, "asymmetry": 0.26, "isotope": "17O", "quadrupole_coupling_size_MHz": 5.49, "highest_NQR_line_MHz": 1.63}, "O9": {"Vzz_1e21_V_per_m2": 8.91, "asymmetry": 0.21, "isotope": "17O", "quadrupole_coupling_size_MHz": 5.51, "highest_NQR_line_MHz": 1.64}, "O10": {"Vzz_1e21_V_per_m2": 13.4, "asymmetry": 0.35, "isotope": "17O", "quadrupole_coupling_size_MHz": 8.29, "highest_NQR_line_MHz": 2.43}, "O11": {"Vzz_1e21_V_per_m2": 9.01, "asymmetry": 0.17, "isotope": "17O", "quadrupole_coupling_size_MHz": 5.58, "highest_NQR_line_MHz": 1.66}, "O12": {"Vzz_1e21_V_per_m2": 8.24, "asymmetry": 0.38, "isotope": "17O", "quadrupole_coupling_size_MHz": 5.1, "highest_NQR_line_MHz": 1.49}}}, "ground_state": {"method": "r²SCAN", "program": "dft", "energy_above_hull_meV_per_atom": 0, "magnetic_order": "none"}, "notes_on_the_results": {"notes": ["By Löwdin's projections, Bi's p orbital along the axis of Vzz holds 0.46 electrons, and the two across it 0.42 each on average. These counts move charge from anions to cations, so they compare only between sites with like neighbours, and to about 0.03 electron. In our tests an imbalance of under 0.2 electron followed the gradient poorly.", "The remaining notes are on the crystal's structure and ground state.", "The ground state's band edges weren't searched for again with spin–orbit coupling, so its gap with that may be too wide.", "Without spin–orbit coupling, a wide gap in r²SCAN of an oxide of Bi is typically within about 10% of the measured edge of absorption."]}, "run_times": {"this_property": ["r²SCAN single point with electric field gradients (72 atoms, 54 k-points, 800 eV cutoff): 1.8 min on 16 vCPUs (AMD EPYC).", "r²SCAN single point (72 atoms, 54 k-points): 60 s on 16 vCPUs (AMD EPYC).", "Together these used 45 vCPU-minutes."]}}